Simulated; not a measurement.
{"formula": "LiInMo3O8", "space_group": "P3m1", "property": "electric field gradients and quadrupole couplings", "method": {"name": "r²SCAN+U (U = 2.7 eV on Mo)", "program": "our DFT code", "known_error": "In our tests on 74 crystals, none a known magnet or with a U, 83 quadrupole couplings lay typically 10% from the measured ones, but small ones can be far off, and in four salts with nearly degenerate d orbitals Fe's Mössbauer splittings were mostly 1.6 to 3 times too large."}, "notes": ["The gradients are for atoms at rest. Vzz is the tensor's principal value of largest size. A coupling is the size of eQVzz/h, for the isotope's tabulated quadrupole moment Q (Stone, IAEA, INDC(NDS)-0833, 2021). A site's number counts its element's sites in the structure's order.", "Spin–orbit coupling is left out, which can move the gradients at and beside In. In our tests it moved some heavy elements' by next to nothing, and Bi's in Bi₂Se₃ by over half.", "The remaining notes are on the crystal's structure and ground state.", "In r²SCAN+U, our DFT code puts Mo₂O₃, of which our lists have no measured sample, 0.2 eV per Mo below a mixture of Mo and MoO₂, with the metal at its fitted energy. VASP, whose U acts on other orbitals, puts it 0.1 eV above. So the energy of a reaction in which trivalent Mo changes its valence is unsure by a few tenths of an eV per Mo, which can bear on the energy above the hull.", "A U works against bonds between atoms of Mo or W, and favours moments in their place. There are such bonds in this crystal, whose energy above the hull may therefore be much too high, unless the competing phases have them too.", "In our tests on oxides, the gap in r²SCAN with a U missed measured ones by 0.5 eV on average, and was about as often too wide as too narrow."], "structure": {"cell": {"a": 5.746, "c": 5.012}, "sites": [["Li", "1a", 0, 0, 0], ["In", "1b", "1/3", "2/3", 0.0326], ["Mo", "3d", 0.8131, 0.1869, 0.5546], ["O", "1a", 0, 0, 0.3607], ["O", "1c", "2/3", "1/3", 0.8363], ["O", "3d", 0.1585, 0.8415, 0.7795], ["O", "3d", 0.5004, 0.4996, 0.3175]], "relaxed_in": "r²SCAN+U (U = 2.7 eV on Mo)", "starting_structure": "a calculated one from the Materials Project"}, "values": {"sites": {"Li": {"Vzz_1e21_V_per_m2": -0.159, "asymmetry": 0.0, "isotope": "7Li", "quadrupole_coupling_size_MHz": 0.154, "highest_NQR_line_MHz": 0.077}, "In": {"Vzz_1e21_V_per_m2": -4.52, "asymmetry": 0.0, "Vzz_axis": "along c", "isotope": "115In", "quadrupole_coupling_size_MHz": 84.3, "highest_NQR_line_MHz": 14.1}, "Mo": {"Vzz_1e21_V_per_m2": -11.4, "asymmetry": 0.37, "isotope": "95Mo", "quadrupole_coupling_size_MHz": 6.05, "highest_NQR_line_MHz": 1.77}, "O1": {"Vzz_1e21_V_per_m2": -2.93, "asymmetry": 0.0, "isotope": "17O", "quadrupole_coupling_size_MHz": 1.82, "highest_NQR_line_MHz": 0.545}, "O2": {"Vzz_1e21_V_per_m2": -2.25, "asymmetry": 0.0, "isotope": "17O", "quadrupole_coupling_size_MHz": 1.39, "highest_NQR_line_MHz": 0.418}, "O3": {"Vzz_1e21_V_per_m2": -4.21, "asymmetry": 0.61, "isotope": "17O", "quadrupole_coupling_size_MHz": 2.61, "highest_NQR_line_MHz": 0.735}, "O4": {"Vzz_1e21_V_per_m2": -2.98, "asymmetry": 0.29, "isotope": "17O", "quadrupole_coupling_size_MHz": 1.84, "highest_NQR_line_MHz": 0.545}}}, "ground_state": {"method": "r²SCAN+U", "program": "our DFT code", "energy_above_hull_meV_per_atom": 72, "magnetic_order": "none"}, "notes_on_the_results": {"notes": ["By Löwdin's projections, In's p orbital along the axis of Vzz holds 0.40 electrons, and the two across it 0.38 each on average. These counts move charge from anions to cations, so they compare only between sites with like neighbours, and to about 0.03 electron. In our tests an imbalance of under 0.2 electron followed the gradient poorly."]}, "run_times": {"this_property": ["Our DFT code, r²SCAN+U single point with electric field gradients (13 atoms, 384 k-points): 21 s on 4 vCPUs (AMD EPYC).", "Our DFT code, r²SCAN+U single point (13 atoms, 384 k-points): 27 s on 4 vCPUs (AMD EPYC).", "Together these used 3.2 vCPU-minutes."]}}